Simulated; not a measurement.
{"formula": "K2IrCl4F2", "space_group": "I4/mmm", "property": "relaxed structure and formation energy", "method": {"name": "r²SCAN", "program": "Our DFT code, and our DFT code for spin–orbit coupling, in r²SCAN's locally collinear form", "known_error": "On oxides and halides in our tests, it missed measured formation enthalpies by 0.07 eV per atom and volumes by 1% on average. Its competing phases and elements may have used any of our builds. Put on one zero, their energies agreed within 0.13 meV per atom in nine of ten, but about one magnetic run in fifty ended in another state."}, "notes": ["A learned potential took the relaxation's first steps, and DFT finished it. No distortion of lower symmetry was looked for, except any that an order of spins or orbitals brings, so the crystal may be unstable against one.", "The values with spin–orbit coupling rest on a further run, with no atom moved and the spins started along c. All the others leave it out. In our tests on six compounds, our DFT code and VASP differed by 0.01 eV per atom on average in the coupling's effect on the formation energy.", "The hull is built from a list of measured and predicted phases of these elements, in the same method. Most of those were relaxed by a learned potential and then loosely by DFT, which in a few left the potential's cell as it was.", "In our tests the cohesive energies of 22 transition metals missed by 0.4 eV per atom on average, and a compound carries its elements' errors in proportion.", "The formation energy is relative to bcc K, fcc Ir, Cl₂ molecules and F₂ molecules.", "Our list of phases has no other structure of this formula, so none was compared.", "Its gap is called direct or indirect in the zone of the magnetic cell, which is twice as large as the crystal's primitive cell and folds its bands.", "The magnetic orders were compared without spin–orbit coupling, which is strong on Ir, and can change which is lowest.", "r²SCAN can choose the wrong magnetic order, or give one to a crystal that really has none."], "caution": "Some of these results are doubtful; see the notes after them.", "values": {"formation_energy_eV_per_atom": -1.737, "energy_above_hull_meV_per_atom": 21, "cohesive_energy_eV_per_atom": 3.49, "band_gap_eV": 0.37, "gap_is_direct": false, "least_direct_gap_eV": 0.39, "density_g_per_cm3": 3.55, "volume_Å3_per_atom": 23.39, "magnetic_order": "antiferromagnetic", "kind_of_order_is_decided_in_this_method": true, "net_moment_μB_per_formula_unit": 0.0, "formation_energy_with_spin_orbit_eV_per_atom": -1.758, "band_gap_with_spin_orbit_eV": 0.49, "dimensions_of_bonding": 3, "is_polar": false, "nearest_neighbours_Å": {"Ir–F": 1.93, "Ir–Cl": 2.33, "K–Cl": 3.3}, "neighbours": {"K": "8 Cl at 3.30 Å and 4 F at 3.46 Å [KCl₈F₄ cuboctahedron]", "Ir": "2 F at 1.93 Å (180° apart) and 4 Cl at 2.33 Å [IrF₂Cl₄ octahedron]", "Cl": "1 Ir at 2.33 Å and 4 K at 3.30 Å", "F": "1 Ir at 1.93 Å and 4 K at 3.46 Å"}, "lowest_mixture_of_other_formulas": [{"formula": "K2IrCl6", "space_group": "Fm-3m", "share_of_atoms": 0.667, "formation_energy_eV_per_atom": -1.424, "structure_is_by_analogy": true}, {"formula": "K2IrF6", "space_group": "P-3m1", "share_of_atoms": 0.333, "formation_energy_eV_per_atom": -2.426, "structure_is_from": "the Materials Project"}], "energy_above_that_mixture_meV_per_atom": 21}, "structure": {"cell": {"a": 6.887, "c": 8.876}, "sites": [["K", "4d", 0, 0.5, 0.25], ["Ir", "2a", 0, 0, 0], ["Cl", "8h", 0.2395, 0.2395, 0], ["F", "4e", 0, 0, 0.2178]], "relaxed_in": "r²SCAN", "before_relaxation": {"source": "a calculated one, made by putting other elements into a structure from the Materials Project or the Crystallography Open Database and relaxing it with the learned potential PET-OMat", "space_group": "I4/mmm", "cell": {"a": 7.006, "c": 9.14}, "sites": [["K", "4d", 0, 0.5, 0.25], ["Ir", "2a", 0, 0, 0], ["Cl", "8h", 0.2364, 0.2364, 0], ["F", "4e", 0, 0, 0.2138]]}}, "notes_on_the_results": {"notes": ["In its magnetic order, a distortion strains the crystal by up to 2.9% and shifts atoms by up to 0.05 Å, which is averaged out in the structure that is given.", "Without a U, the gap in r²SCAN of a compound with moments on an open d shell can be several times too narrow.", "The two runs' gaps are 0.51 eV with the coupling and 0.40 eV without it, and the gap that is given adds that change to the ground state's own.", "With spin–orbit coupling, Ir's spin density can point many ways within each atom, and r²SCAN has no unique form for that. The run with it takes the locally collinear form, which follows the spin's direction at each point. The gap and Ir's spin can depend strongly on that choice, and on the code. The projected form, which is our DFT code's default and takes only the spin along one axis, tends to give narrower gaps, and the multicollinear form wider ones. None is known to be the most accurate. We haven't tested this form's energies or densities of states against another code."]}, "run_times": {"relaxation_and_ground_state": ["The learned potential PET-MAD, first guess at the structure, which DFT may not use (9 atoms): 12 s on 4 vCPUs (Intel Xeon).", "Our DFT code, r²SCAN single point, 5 runs (9 atoms): from 7 s (5×5×5 k-mesh, light settings) to 29 s (6×6×6 k-mesh, spin-polarised) on 4 vCPUs (Intel Xeon), summing to 69 s.", "Our DFT code, r²SCAN single point, 7 runs (spin-polarised): from 12 s (18 atoms, 64 k-points, light settings) to 2.0 min (36 atoms, 64 k-points, light settings) on 16 vCPUs (Intel Xeon), summing to 4.4 min.", "Our DFT code, r²SCAN relaxation (9 atoms, 192 k-points, spin-polarised, 6 steps): 24 s on 16 vCPUs (AMD EPYC).", "Our DFT code, r²SCAN single point, 7 runs (spin-polarised): from 10 s (9 atoms, 75 k-points, light settings) to 57 s (9 atoms, 432 k-points) on 4 vCPUs (Intel Xeon), summing to 3.0 min.", "Our DFT code, r²SCAN relaxation, 3 runs (spin-polarised): from 11 s (18 atoms, 63 k-points, 5 steps) to 24 s (18 atoms, 63 k-points, 6 steps) on 16 vCPUs, summing to 47 s.", "Our DFT code, r²SCAN single point with band energies, 2 runs (18 atoms, 108 k-points, spin-polarised): 10 s (bands at 29 k-points) and 43 s (bands at 80 k-points) on 16 vCPUs.", "Our DFT code, r²SCAN single point with band energies (18 atoms, 32 k-points, bands at 12 k-points, spin-polarised): 29 s on 16 vCPUs (Intel Xeon).", "Our DFT code, r²SCAN+SOC single point with band energies (18 atoms, 32 k-points, bands at 12 k-points, with a search for the band edges over many further k-points): 1.9 min on 16 vCPUs (Intel Xeon).", "Together these used 2.7 vCPU-hours."]}}